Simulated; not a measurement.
{"formula": "NaFeO2", "space_group": "Pna2_1", "property": "relaxed structure and ground state", "method": {"name": "AM05", "program": "VASP 6.6.1", "in_general": "The crystal is relaxed with density functional theory in VASP, a plane-wave PAW code, using AM05, a GGA functional, with spin. DFT starts from a learned potential's guess (PET-MAD or PET-OMat) where that lies near the starting structure, and from the starting structure too where the guess goes far. A few collinear magnetic orders are tried wherever a moment survives, and the relaxation keeps the starting symmetry unless such an order lowers it. All this is at 0 K, for perfectly ordered crystals, without zero-point energy, spin–orbit coupling, a Hubbard U or long-range dispersion forces. VASP gives the energies, forces and stresses, and our own optimiser moves the atoms and the cell, with the stress corrected for the finite cutoff."}, "values": {"volume_Å3_per_atom": 13.49, "density_g_per_cm3": 3.41, "band_gap_eV": 1.48, "least_direct_gap_eV": 1.5, "magnetic_order": "antiferromagnetic", "net_spin_moment_μB_per_formula_unit": 0.0, "largest_atomic_spin_moment_μB": 3.14}, "structure": {"cell": {"a": 5.674, "b": 7.017, "c": 5.419}, "sites": [["Na", "4a", 0.0821, 0.1225, 0], ["Fe", "4a", 0.0675, 0.6275, 0.0117], ["O", "4a", 0.0403, 0.5839, 0.345], ["O", "4a", 0.1189, 0.1647, 0.433]], "relaxed_in": "AM05", "starting_structure": "a measured one from the Crystallography Open Database", "before_relaxation": {"space_group": "Pna2_1", "cell": {"a": 5.672, "b": 7.136, "c": 5.377}, "sites": [["Na", "4a", 0.084, 0.151, 0], ["Fe", "4a", 0.062, 0.63, 0.011], ["O", "4a", 0.043, 0.584, 0.35], ["O", "4a", 0.12, 0.153, 0.438]]}}, "measured": ["Measured at an unlisted temperature: a = 5.672 Å, b = 7.136 Å and c = 5.377 Å (Bertaut et al., Journal de physique, 1964; COD 1008191). The relaxed volume is 0.9% smaller. In the measured cell, the relaxed fractional coordinates put every atom within 0.21 Å of its measured place."], "notes_on_the_results": {"notes": ["Relaxed NaFeO₂: space group Pna2_1, 16 atoms in the primitive cell, 13.49 Å³ per atom, 3.41 g/cm³", "Neighbours: Na has 5 O (4 at 2.32 to 2.37 and 1 at 3.09 Å) [1 more O at 3.51 Å]. Fe has 4 O (2 at 1.84 and 2 at 1.85 Å) [FeO₄ tetrahedron]. O1 has 2 Fe at 1.84 Å (130° apart) and 2 Na at 2.32 and 2.33 Å. O2 has 2 Fe at 1.85 Å (127° apart) and 3 Na (1 at 2.34, 1 at 2.37 and 1 at 3.09 Å). The shortest Na–Fe distance is 3.27 Å, Fe–Fe 3.32 Å and Na–Na 3.34 Å.", "DFT ends in this structure both from the starting structure and from a learned potential's guess.", "Elemental O couldn't be calculated in AM05, so there is no formation energy.", "Magnetism: antiferromagnetic, with no net moment. Spins are opposed in all of the Fe–Fe pairs at 3.32 Å and in all at 3.34 Å. The spins form alternating (010) layers, 1.8 Å apart. The moments within atomic spheres, whose radii are about 0.4 of each atom's shortest bond and so grow with it, are Fe ±3.14 μB.", "This is the lowest state found from 14 collinear starts. On the structure relaxed from parallel spins, rougher runs with fewer k-points give the states these energies in meV per Fe, by the share of Fe–Fe pairs that are opposed: this order (all at 3.35 Å, all at 3.37 Å and all at 6.12 Å), −599; all at 3.35 Å, half at 3.37 Å and half at 6.12 Å, −473; half at 3.35 Å, all at 3.37 Å and all at 6.12 Å, −467; half at 3.35 Å, all at 3.37 Å and none at 6.12 Å, −467; parallel, 0. With each relaxed and with the full k-points, this state lies 671 meV per Fe below parallel spins. The list leaves out further states, from −335 up.", "Band gap (AM05): 1.48 eV, indirect, from the zone-boundary point k = (0, 0.5, 0.5) to the zone-boundary point k = (0.5, 0.5, 0.5). The least direct gap is 1.50 eV, at the zone-boundary point k = (0.5, 0.5, 0.5). Here k is in the reciprocal axes of the conventional cell."]}, "run_times": {"this_calculation": ["VASP, AM05 single point, 24 runs: from 28 s (16 atoms, 36 k-points, light settings) to 5.3 min (32 atoms, 24 k-points, spin-polarised, light settings) on 32 vCPUs, summing to 55 min.", "The learned potential PET-OMat, finite-difference Hessian to precondition DFT's relaxation, 3 runs (16 atoms): 10 to 11 s each on 4 vCPUs (AMD EPYC), summing to 32 s.", "VASP, AM05 relaxation, 3 runs (16 atoms, spin-polarised): from 3.7 min (48 k-points, 3 steps) to 10 min (36 k-points, 8 steps) on 32 vCPUs, summing to 20 min.", "VASP, AM05 single point with band energies (16 atoms, 96 k-points, bands at 154 k-points, spin-polarised): 9.0 min on 32 vCPUs (AMD EPYC).", "Together these used 45 vCPU-hours."]}}